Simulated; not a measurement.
{"formula": "Ba3LaNb2O9", "space_group": "P-3m1", "property": "magnetic ground state among collinear orders", "method": {"name": "r²SCAN", "program": "dft", "known_error": "On oxides and halides that come out as metals without a U in our tests, it told rightly whether a magnet has a net moment or is an antiferromagnet in 25 of 44, and gave moments to 32 of 38 that have no magnetic order. Its competing phases and elements may have used any of our builds. Put on one zero, their energies agreed within 0.13 meV per atom in nine of ten, but about one magnetic run in fifty ended in another state."}, "notes": ["The moments are spins alone, and a site's is that within a sphere whose radius is about 0.4 of its atom's shortest bond.", "The polarisation is averaged over about 0.1 eV.", "Without a U, r²SCAN can turn an insulating oxide or halide with moments into a metal.", "r²SCAN can give a metal moments that are too large, or that the real one lacks, and can choose the wrong order."], "caution": "Some of these results are doubtful; see the notes after them.", "structure": {"cell": {"a": 5.983, "c": 7.55}, "sites": [["Ba", "1a", 0, 0, 0], ["Ba", "2d", "1/3", "2/3", 0.3076], ["La", "1b", 0, 0, 0.5], ["Nb", "2d", "1/3", "2/3", 0.8409], ["O", "3e", 0.5, 0, 0], ["O", "6i", 0.1772, 0.8228, 0.6954]], "relaxed_in": "r²SCAN", "starting_structure": "a calculated one from the Alexandria database"}, "values": {"magnetic_order": "ferromagnetic", "kind_of_order_is_decided_in_this_method": false, "net_moment_μB_per_formula_unit": 0.34, "magnetisation_T": 0.017, "site_moments_μB": {"Nb": 0.07}, "spin_polarisation_at_fermi_level_percent": 7, "list_of_orders": [{"order": "parallel spins", "energy_meV_per_magnetic_atom": 0}, {"order": "no moments", "energy_meV_per_magnetic_atom": 4.6}]}, "ground_state": {"method": "r²SCAN", "program": "dft", "energy_above_hull_meV_per_atom": 34}, "notes_on_the_results": {"notes": ["By their coarse meshes of k-points, the list's energies can be several meV off.", "The magnetic order is undecided, since the lowest states are too close to rank with confidence. One of them has no moments, and the values are for another. The pairs that O bridges at over 140° are Nb–O–Nb at 4.21 Å (180°).", "No state is clearly lower than this one, of those found from seven collinear starts. The list's distances and energies, per Nb, are from rougher runs with fewer k-points, on the structure relaxed from parallel spins. With the two compared states relaxed and with the full k-points, the best other state lies 0.6 meV per Nb higher. One rougher run, whose opposed spins are slight within the atomic spheres, ended 1.7 meV per Nb above parallel spins, and isn't counted among the other states.", "The ground state's Fermi level lies about 0.4 eV above a gap of about 3.2 eV, with 1 electron between them for every 15 atoms. It isn't a half-metal: the minority spin has a gap of 3.33 eV, but the Fermi level lies 0.27 eV above it."]}}